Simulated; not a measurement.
{"formula": "RbBa2Cr2F11", "space_group": "I4/mmm", "property": "orbital make-up of the electronic states", "method": {"name": "r²SCAN+U (U = 1 eV on Cr), with Löwdin's projections of the states", "program": "our DFT code", "known_error": "In our tests on eleven compounds of Cr to Ni, VASP's U, which acts on other orbitals than our DFT code's, gave the d states 1 to 9 points more of the valence edge, in one made the lowest empty state another band's, and moved the d states' centre up by up to 0.4 eV and the anion's p down by up to 0.6 in the five where those were compared, while another choice of orbitals often changes a share by 10 to 60% of itself."}, "notes": ["Our DFT code projects the states on free atoms' orbitals, made orthogonal by Löwdin's method, and our own script averages over energy, so counts and shares are approximate.", "A shell's centre is the mean energy of the middle 80% of its filled states, over all its element's atoms, and its marks are the means around their 10% and 90% points. Its count includes its share of the bonds, so a formally empty shell has one too.", "What a shell has below the lowest energy that is counted, as in the 2s bands of N, O and F, is left out, so its count can be short.", "Energies are from the valence-band top, and states are counted down to −12 eV, or −17 for Rb 4p and Ba 5p. A shell may have gaps between its marks, so its centre is a mean and needn't be a level. Weight in a distant band can pull a mark far out, and the centre too.", "The U lowers the filled states of the shell that it acts on and raises the empty ones, so these figures depend on its size.", "The shares of the highest filled and the lowest empty state are means over any states that are degenerate with them. Those within 0.3 eV can differ, since a flatter band nearby can outweigh that state.", "The rest of the states lies in shells that aren't named, such as most elements' outer s, or in no orbital, as between the atoms. Most metals' empty p shells aren't projected on, so their neighbours' counts and shares take in part of that weight.", "The empty d shell of Ba is projected on for the shares, and not for the counts.", "The d shell of Ba is wide enough to take in part of the neighbours' states, so its weight in the filled states can be too high.", "These states are calculated without spin–orbit coupling, which would split Ba 5p and Rb 4p.", "The remaining notes are on the crystal's structure and ground state.", "In our tests on five chlorides and bromides, the gap in r²SCAN with a U was up to 1.5 eV too narrow. We have tested no fluoride, whose gap may be several eV too narrow.", "r²SCAN+U can choose the wrong magnetic order, or give one to a crystal that really has none."], "structure": {"cell": {"a": 5.927, "c": 15.257}, "sites": [["Rb", "2a", 0, 0, 0], ["Ba", "4d", 0, 0.5, 0.25], ["Cr", "4e", 0, 0, 0.3756], ["F", "2b", 0, 0, 0.5], ["F", "4e", 0, 0, 0.2509], ["F", "16m", 0.2276, 0.2276, 0.368]], "relaxed_in": "r²SCAN+U (U = 1 eV on Cr)", "starting_structure": "a calculated one, made by putting other elements into a structure from the Materials Project or the Crystallography Open Database and relaxing it with the learned potential PET-OMat"}, "values": {"filled_shells": {"Rb 4p": {"electrons_per_atom": 6.0, "centre_eV": -8.58, "lower_mark_eV": -8.6, "upper_mark_eV": -8.5}, "Ba 5p": {"electrons_per_atom": 5.9, "centre_eV": -10.5, "lower_mark_eV": -10.7, "upper_mark_eV": -9.3}, "Cr 3d": {"electrons_per_atom": 3.9, "centre_eV": -2.0, "lower_mark_eV": -4.9, "upper_mark_eV": 0.0}, "F 2p": {"electrons_per_atom": 5.7, "centre_eV": -3.45, "lower_mark_eV": -4.8, "upper_mark_eV": -2.5}}, "shares_within_0.3_eV_of_the_valence_band_top_percent": {"Cr 3d": 70, "F 2p": 26, "Ba 5d": 1, "the rest": 3}, "shares_within_0.3_eV_of_the_conduction_band_bottom_percent": {"Cr 3d": 74, "F 2p": 17, "Ba 5d": 1, "the rest": 8}, "shares_of_the_highest_filled_state_percent": {"Cr 3d": 70, "F 2p": 27, "Ba 5d": 1, "the rest": 2}, "shares_of_the_lowest_empty_state_percent": {"Cr 3d": 76, "F 2p": 13, "Ba 5d": 2, "the rest": 9}}, "ground_state": {"method": "r²SCAN+U", "program": "our DFT code", "energy_above_hull_meV_per_atom": 1, "magnetic_order": "antiferromagnetic"}, "notes_on_the_results": {"notes": ["The highest energy at which Rb 4p holds most of the states is −8.52 eV, and the next band begins 2.55 eV above that. The highest energy at which Ba 5p holds most of the states is −10.27 eV, and the next band begins 1.65 eV above that."]}, "run_times": {"this_property": ["Our DFT code, r²SCAN+U single point with density of states, 2 runs (16 atoms, 5×5×5 k-mesh, 10×10×10 k-mesh for the density of states, spin-polarised): 2.3 to 2.5 min each on 16 vCPUs (Intel Xeon).", "Of these, the runs added for the analysis of the shells (methods run: r²SCAN+U) used 41 vCPU-minutes.", "Of these, the runs added for the analysis of the band edges (methods run: r²SCAN+U) used 37 vCPU-minutes.", "A calculation may also rest on runs that weren't added for it."]}}